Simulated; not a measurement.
{"formula": "CeZnGeO", "space_group": "P4/nmm", "property": "relaxed structure and formation energy", "method": {"name": "r²SCAN", "program": "dft", "known_error": "On compounds other than oxides and halides in our tests, it missed measured formation enthalpies by 0.06 eV per atom and volumes by 1.6% on average. Its competing phases and elements may have used any of our builds. Put on one zero, their energies agreed within 0.13 meV per atom in nine of ten, but about one magnetic run in fifty ended in another state."}, "notes": ["A learned potential took the relaxation's first steps, and DFT finished it. No distortion of lower symmetry was looked for, except any that an order of spins or orbitals brings, so the crystal may be unstable against one.", "The formation energy is relative to fcc Ce, hcp Zn, diamond Ge and O₂ molecules.", "Our list of phases has no other structure of this formula, so none was compared.", "r²SCAN leaves the 4f electron of trivalent Ce at the Fermi level, which can make an insulator a metal. A partly filled 4f shell has several states in r²SCAN, and a calculation can end in one that is up to 0.1 eV per atom above the lowest.", "r²SCAN can give a metal moments that are too large, or that the real one lacks, and can choose the wrong order.", "The moment on Ce is the spin alone, without the orbital moment, which opposes the spin and is usually larger."], "caution": "Some of these results are doubtful; see the notes after them.", "structure": {"origin_choice": 2, "cell": {"a": 3.985, "c": 8.784}, "sites": [["Ce", "2c", 0.25, 0.25, 0.3608], ["Zn", "2a", 0.75, 0.25, 0], ["Ge", "2c", 0.25, 0.25, 0.8194], ["O", "2b", 0.75, 0.25, 0.5]], "relaxed_in": "r²SCAN", "before_relaxation": {"source": "a calculated one from the Alexandria database", "space_group": "P4/nmm", "origin_choice": 2, "cell": {"a": 4.016, "c": 8.659}, "sites": [["Ce", "2c", 0.25, 0.25, 0.359], ["Zn", "2a", 0.75, 0.25, 0], ["Ge", "2c", 0.25, 0.25, 0.8134], ["O", "2b", 0.75, 0.25, 0.5]]}}, "values": {"formation_energy_eV_per_atom": -1.767, "energy_above_hull_meV_per_atom": 0, "cohesive_energy_eV_per_atom": 4.81, "band_gap_eV": 0.0, "states_at_fermi_level_per_eV_per_atom": null, "unenhanced_sommerfeld_coefficient_mJ_per_K2_per_mol_of_atoms": null, "density_g_per_cm3": 7.0, "volume_Å3_per_atom": 17.43, "magnetic_order": "antiferromagnetic", "kind_of_order_is_decided_in_this_method": true, "net_moment_μB_per_formula_unit": 0.0, "dimensions_of_bonding": 3, "is_polar": false, "nearest_neighbours_Å": {"Ce–O": 2.34, "Zn–Ge": 2.55}, "neighbours": {"Ce": "4 O at 2.34 Å, 4 Ge at 3.23 Å, 4 Ce at 3.73 Å and 4 Zn at 3.74 Å", "Zn": "4 Ge at 2.55 Å and 4 Zn at 2.82 Å", "Ge": "4 Zn at 2.55 Å and 4 Ce at 3.23 Å", "O": "4 Ce at 2.34 Å [OCe₄ tetrahedron, angles 106 to 117°]"}, "shortest_distances_of_other_pairs_Å": {"Ge–Ge": 3.98}, "lowest_mixture_of_other_formulas": [{"formula": "Ce2Zn6Ge3", "space_group": "P-62m", "share_of_atoms": 0.458, "formation_energy_eV_per_atom": -0.474, "structure_is_from": "the Materials Project"}, {"formula": "Ce7O12", "space_group": "R-3", "share_of_atoms": 0.317, "formation_energy_eV_per_atom": -3.749, "structure_is_from": "the Materials Project"}, {"formula": "CeGeO", "space_group": "Cmcm", "share_of_atoms": 0.15, "formation_energy_eV_per_atom": -2.307, "structure_is_by_analogy": true}, {"formula": "Ge", "share_of_atoms": 0.075}], "energy_above_that_mixture_meV_per_atom": -17}, "notes_on_the_results": {"notes": ["One compound that might be among its lowest competing phases, Ce₁₆O₂₇ (from the Materials Project, space group P1, with 86 atoms in its primitive cell), went uncalculated, so the energy above the hull may be too low.", "The hull is built from a list of measured and predicted phases of these elements, in the same method. Most of those were relaxed by a learned potential and then loosely by DFT, which in a few left the potential's cell as it was. Where a further search of such a phase's structure and magnetic order ended lower and lowers the hull, that result counts.", "Through its 4 O, Ce shares edges with 4 Ce, and corners with 4 Ce (Ce–O–Ce 117°). That count leaves out Zn and Ge.", "The relaxed crystal is itself among the listed phases, one from Alexandria.", "No value is given for the states at the Fermi level or the Sommerfeld coefficient, since the states vary too steeply with energy there for an average to describe them."]}, "run_times": {"relaxation_and_ground_state": ["The learned potential PET-MAD, first guess at the structure, which DFT may not use (8 atoms): 17 s on 4 vCPUs (Intel Xeon).", "r²SCAN single point, 8 runs: from 6 s (8 atoms, 64 k-points, spin-polarised) to 33 s (8 atoms, 648 k-points, spin-polarised) on 4 vCPUs (AMD EPYC), summing to 2.2 min.", "r²SCAN single point, 2 runs (16 atoms, 128 k-points, spin-polarised, light settings): 9 to 13 s each on 16 vCPUs (AMD EPYC).", "r²SCAN relaxation, 2 runs (8 atoms, spin-polarised): 18 s (294 k-points, 9 steps) and 20 s (648 k-points, 6 steps) on 16 vCPUs (AMD EPYC).", "r²SCAN single point (32 atoms, 64 k-points, spin-polarised, light settings): 90 s on 16 vCPUs (AMD EPYC).", "r²SCAN single point with band energies (8 atoms, 648 k-points, bands at 160 k-points, spin-polarised): 19 s on 16 vCPUs (AMD EPYC).", "Together these used 55 vCPU-minutes."]}}